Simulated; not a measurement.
{"formula": "GaV4S8", "space_group": "F-43m", "property": "relaxed structure and ground state", "method": {"name": "PBE", "program": "dft", "in_general": "The crystal is relaxed with density functional theory in a plane-wave PAW code, using PBE, a GGA functional, with spin. DFT starts from a learned potential's guess (PET-MAD or PET-OMat) where that lies near the starting structure, and from the starting structure too where the guess goes far. A few collinear magnetic orders are tried wherever a moment survives, and the relaxation keeps the starting symmetry unless such an order lowers it. All this is at 0 K, for perfectly ordered crystals, without zero-point energy, spin–orbit coupling, a Hubbard U or long-range dispersion forces.", "caveats": ["The ground state's runs didn't search the filling of the open d or f shell, so a state of lower energy, perhaps with a gap, may have been missed."]}, "notes": ["The V ions lie on a symmetry axis with their d level partly filled, and no run started from a Jahn–Teller distortion that alternates from ion to ion. So PBE could have missed a gap that needs such a distortion, or an order of the orbitals or charges."], "structure": {"cell": {"a": 9.729}, "sites": [["Ga", "4a", 0, 0, 0], ["V", "16e", 0.394, 0.394, 0.394], ["S", "16e", 0.1367, 0.1367, 0.1367], ["S", "16e", 0.6286, 0.6286, 0.6286]], "relaxed_in": "PBE", "starting_structure": "a measured one from the Crystallography Open Database", "before_relaxation": {"space_group": "F-43m", "cell": {"a": 9.661}, "sites": [["Ga", "4a", 0, 0, 0], ["V", "16e", 0.394, 0.394, 0.394], ["S", "16e", 0.1358, 0.1358, 0.1358], ["S", "16e", 0.6293, 0.6293, 0.6293]]}}, "values": {"volume_Å3_per_atom": 17.71, "density_g_per_cm3": 3.82, "formation_energy_eV_per_atom": -0.934, "band_gap_eV": 0.0, "magnetic_order": "ferromagnetic", "net_spin_moment_μB_per_formula_unit": 5.0, "largest_atomic_spin_moment_μB": 1.06}, "measured": ["Measured at an unlisted temperature: a = 9.661 Å (Pocha et al., Chemistry of Materials 12, 2882, 2000; COD 4002263). The relaxed volume is 2.1% larger. In the measured cell, the relaxed fractional coordinates put every atom within 0.02 Å of its measured place."], "notes_on_the_results": {"notes": ["Relaxed GaV₄S₈: space group F-43m, 13 atoms in the primitive cell, 17.71 Å³ per atom, 3.82 g/cm³", "Neighbours: Ga has 4 S at 2.30 Å [GaS₄ tetrahedron]. V has 6 S (3 at 2.30 and 3 at 2.54 Å) and 3 V at 2.92 Å [VS₆ octahedron, uneven bonds, angles 76 to 100°]. S1 has 1 Ga at 2.30 Å and 3 V at 2.54 Å. S2 has 3 V at 2.30 Å.", "Formation energy: −0.934 eV per atom, from α-Ga (space group Cmce), bcc V (space group Im-3m) and orthorhombic S₈ (space group Fddd).", "Magnetism: ferromagnetic, with a net moment of 5.00 μB per formula unit (μ₀M = 0.253 T). The moments within atomic spheres, whose radii are about 0.4 of each atom's shortest bond and so grow with it, are V 1.06, S1 −0.03, S2 −0.04 μB.", "This is the lowest state found from six collinear starts. On the structure relaxed from parallel spins, rougher runs with fewer k-points give the states these energies in meV per V, by the share of V–V pairs that are opposed: parallel, 0; none at 2.92 Å, 2/3 at 3.96 Å and 2/3 at 5.98 Å, +14.7; 2/3 at 2.92 Å, 2/3 at 3.96 Å and 1/3 at 5.98 Å (0.6 μB on V), +28; 2/3 at 2.92 Å, none at 3.96 Å and 2/3 at 5.98 Å (0.7 μB on V), +28. With each relaxed and with the full k-points, the best other state (2/3 at 2.92 Å, 2/3 at 3.96 Å and 2/3 at 5.98 Å) lies 4.2 meV per V higher. The list leaves out further states, from +29 up.", "Band gap (PBE): none, so it is a metal. The density of states at the Fermi level, averaged over about 0.1 eV, is 0.28 per eV per atom. Its spin polarisation is 99%, in favour of the minority spin. It is a half-metal: the majority spin has a gap of 0.89 eV, with the Fermi level 0.20 eV above the gap's lower edge."]}, "run_times": {"this_calculation": ["PBE single point, 5 runs (13 atoms): from 6 s (5×5×5 k-mesh, light settings) to 23 s (7×7×7 k-mesh, spin-polarised) on 4 vCPUs (AMD EPYC), summing to 56 s.", "PBE single point, 4 runs (spin-polarised): from 17 s (26 atoms, 108 k-points, light settings) to 20 s (13 atoms, 384 k-points) on 16 vCPUs, summing to 73 s.", "PBE relaxation, 2 runs (13 atoms, 6×6×6 k-mesh, spin-polarised): 20 s (5 steps) and 97 s (6 steps) on 16 vCPUs (Intel Xeon).", "PBE relaxation (13 atoms, 6×6×6 k-mesh, 5 steps): 12 s on 4 vCPUs (AMD EPYC).", "PBE single point (13 atoms, 5×5×5 k-mesh, spin-polarised, light settings): 23 s on 4 vCPUs (AMD EPYC).", "PBE single point with band energies (13 atoms, 7×7×7 k-mesh, bands at 45 k-points, spin-polarised): 32 s on 16 vCPUs (Intel Xeon).", "PBE single point with band energies (13 atoms, 7×7×7 k-mesh, bands at 19 k-points, spin-polarised): 15 s on 4 vCPUs (AMD EPYC).", "Together these used 66 vCPU-minutes."]}}